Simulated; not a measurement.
{"formula": "TlTaOCl4", "space_group": "C2", "property": "spin–orbit splittings at the band edges", "method": {"name": "r²SCAN with spin–orbit coupling", "program": "dft", "known_error": "In our tests on 11 semiconductors with no atom heavier than tellurium, r²SCAN's split-off energies were typically 5% under the measured ones (in Carrier and Wei, arXiv:cond-mat/0403409), while its gaps are usually too narrow, and its spin splittings have had only one test against measurement (Sakano et al., arXiv:1205.3005)."}, "notes": ["The bands, and so the gap, were made self-consistent with spin–orbit coupling, with no atom moved.", "Coordinates of k are in the reciprocal axes of the conventional cell.", "The remaining notes are on the crystal's structure and ground state.", "The gap of a halide in r²SCAN+rVV10 is typically 25 to 35% too narrow, by our tests."], "structure": {"cell": {"a": 12.153, "b": 3.886, "c": 7.4, "beta": 108.68}, "sites": [["Tl", "2a", 0, 0, 0], ["Ta", "2b", 0, 0.471, 0.5], ["O", "2b", 0, -0.0008, 0.5], ["Cl", "4c", 0.1419, 0.5071, 0.3412], ["Cl", "4c", 0.1489, 0.5068, 0.8034]], "relaxed_in": "r²SCAN+rVV10", "starting_structure": "a calculated one from the Open Quantum Materials Database"}, "values": {"r²SCAN_gap_without_the_coupling_eV": 2.44, "r²SCAN_gap_with_the_coupling_eV": 2.39, "valence_top_at": "zone-boundary point k = (0, 0, 0.5)", "conduction_bottom_at": "near k = (0.16, 0.51, 0)", "valence_spin_splitting_meV": 0, "valence_spin_splitting_coefficient_α_eV_Å": "under 0.05", "conduction_spin_splitting_meV": 0, "conduction_spin_splitting_coefficient_α_eV_Å": 0.07}, "ground_state": {"method": "r²SCAN+rVV10", "program": "dft", "energy_above_hull_meV_per_atom": 0, "magnetic_order": "none"}, "notes_on_the_results": {"notes": ["Without the coupling, neither edge is a threefold level that lies clear of the other bands, so no split-off energy is given.", "Spins at the valence edge: the band's two branches lie within 1 meV of each other. Near the zone-boundary point k = (0, 0, 0.5) they have no splitting that is linear in k, or one with a coefficient under 0.05 eV Å. The fit gives about 0.012, which is too small to be resolved here.", "Spins at the conduction edge: the band's two branches lie within 1 meV of each other. Near the zone-boundary point k = (0.5, 0.5, 0) they part by 2αk, with a linear coefficient α of 0.07 eV Å roughly along [0 0 1] and next to nothing across it. The spins keep mostly to one axis, roughly along [2 0 1]. Their component along it makes up 100% of their squared length, with each direction of k weighted by its splitting squared. Rashba's pattern makes up 51% of the spins' squared length, with the same weights."]}, "run_times": {"this_property": ["r²SCAN single point, 2 runs (7 atoms): 15 s (60 k-points) and 20 s (225 k-points) on 4 vCPUs (Intel Xeon).", "r²SCAN single point with band energies, 2 runs (7 atoms, 60 k-points): 19 s (bands at 38 k-points) and 40 s (bands at 139 k-points) on 4 vCPUs (Intel Xeon).", "r²SCAN+SOC single point with band energies (7 atoms, 60 k-points, with a search for the band edges over many further k-points): 33 s on 16 vCPUs (Intel Xeon).", "Together these used 15 vCPU-minutes."]}}